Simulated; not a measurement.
{"formula": "ErNiAl4", "space_group": "Cmcm", "property": "orbital make-up of the electronic states", "method": {"name": "r²SCAN, with Löwdin's projections of the states", "program": "our DFT code", "known_error": "In our tests on 61 crystals, our DFT code and VASP agreed within 0.05 eV on a centre and 1 point on a share nine times in ten, but another choice of orbitals often changes a share by 10 to 60% of itself, and typically moves a centre by 0.1 eV, or by 0.3 for an early metal's d and 0.7 for a metal's p."}, "notes": ["Our DFT code projects the states on free atoms' orbitals, made orthogonal by Löwdin's method, and our own script averages over energy, so counts and shares are approximate.", "A shell's centre is the mean energy of the middle 80% of its filled states, over all its element's atoms, and its marks are the means around their 10% and 90% points. Its count includes its share of the bonds, so a formally empty shell has one too.", "Energies are from the Fermi level, and states are counted down to −12 eV, or −17 for Er 5d and Al 3p. A shell may have gaps between its marks, so its centre is a mean and needn't be a level. Weight in a distant band can pull a mark far out, and the centre too.", "Densities of states are of both spins, and are converged to about 5%, except beside narrow peaks and in dips. Those at the Fermi level are averaged over about 0.1 eV, so beside a steep edge they take in its tail.", "The rest of the states lies in shells that aren't named, such as most elements' outer s, or in no orbital, as between the atoms. Most metals' empty p shells aren't projected on, so their neighbours' counts and shares take in part of that weight.", "The d shell of Er is wide enough to take in part of the neighbours' states, so its weight in the filled states and at the Fermi level can be too high.", "The remaining notes are on the crystal's structure and ground state.", "Er is calculated as trivalent, with its 4f electrons held in the core, so their moment and levels are left out. Its PAW file is pslibrary's, regenerated with an added f projector that was set by agreement with VASP."], "values": {"filled_shells": {"Er 5d": {"electrons_per_atom": 2.4, "centre_eV": -2.63, "lower_mark_eV": -6.2, "upper_mark_eV": -0.5}, "Ni 3d": {"electrons_per_atom": 8.9, "centre_eV": -2.64, "lower_mark_eV": -3.8, "upper_mark_eV": -1.5}, "Al 3p": {"electrons_per_atom": 2.2, "centre_eV": -3.61, "lower_mark_eV": -7.6, "upper_mark_eV": -0.9}}, "states_at_the_fermi_level_per_eV_per_atom": 0.31, "mean_states_per_eV_per_atom_in_ranges_from_the_fermi_level": {"−1.5 to 0 eV": 0.4, "−0.3 to 0 eV": 0.32, "0 to 0.3 eV": 0.25, "0 to 1.5 eV": 0.34}, "shares_at_the_fermi_level_percent": {"Al 3p": 44, "Er 5d": 27, "Ni 3d": 14, "the rest": 15}, "states_at_the_fermi_level_per_eV_per_atom_of_its_element": {"Er 5d": 0.5, "Ni 3d": 0.26, "Al 3p": 0.21}}, "structure": {"cell": {"a": 4.018, "b": 15.208, "c": 6.584}, "sites": [["Er", "4c", 0, 0.3811, 0.25], ["Ni", "4c", 0, 0.7274, 0.25], ["Al", "4a", 0, 0, 0], ["Al", "4c", 0, 0.5763, 0.25], ["Al", "8f", 0, 0.1886, 0.0533]], "relaxed_in": "r²SCAN", "starting_structure": "a calculated one from the Materials Project"}, "ground_state": {"method": "r²SCAN", "program": "our DFT code", "energy_above_hull_meV_per_atom": 0, "magnetic_order_without_4f_moments": "none"}, "notes_on_the_results": {"notes": ["Within 1.5 eV of the Fermi level the density of states, per eV and atom and averaged over about 0.1 eV, is highest (0.76) at the lower end of that range. Within 1.5 eV of the Fermi level it is lowest (0.22) at +0.25 eV."]}, "run_times": {"this_property": ["Our DFT code, r²SCAN single point with density of states (12 atoms, 486 k-points, 2,890-point k-mesh for the density of states): 27 s on 16 vCPUs (AMD EPYC)."]}}